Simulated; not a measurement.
{"material": "amorphous Fe₆₅B₂₆Cr₉", "nominal_atomic_percent": {"B": 26.0, "Cr": 9.0, "Fe": 65.0}, "how_its_cells_were_made": "The learned potential PET-OMat-S 1.0 cooled 4 melts of about 100 atoms (starting temperature 2500 to 2900 K) at 68 to 79 K/ps, with its pressure corrected to DFT's, to 45% of their starting temperature, and then to 300 K in a few ps. VASP, in r²SCAN at one k-point, with collinear spin from a ferromagnetic start, then relaxed each glass's atoms and volume at 0 K. So fast a quench leaves more disorder than a real glass has, and the composition may really crystallise or unmix.", "cell": "Number 1 of 4. One cell's values scatter about the glass's.", "atoms_in_the_cell": {"B": 26, "Cr": 9, "Fe": 65}, "structure": {"method": "A learned potential's quench, relaxed in r²SCAN by VASP.", "cubic_cell_side_angstrom": 10.073, "positions_angstrom": {"B": [[3.1, 0.14, 0.31], [8.46, 5.86, 6.99], [0.91, 9.59, 7.57], [0.67, 5.1, 0.17], [3.69, 8.63, 7.26], [2.98, 3.61, 8.75], [8.17, 7.45, 1.92], [4.62, 5.99, 4.52], [6.19, 6.65, 9.67], [5.2, 4.95, 7.18], [7.98, 9.14, 7.28], [3.5, 5.7, 1.05], [4.98, 6.51, 0.78], [6.8, 0.05, 1.75], [7.05, 3.29, 1.73], [0.43, 4.17, 1.6], [1.75, 0.92, 3.06], [4.31, 1.8, 6.23], [4.85, 0.29, 5.43], [10.05, 3.36, 4.48], [9.58, 2.04, 9.15], [2.35, 7.92, 2.87], [4.38, 3.06, 3.38], [6.96, 2.7, 8.28], [0.34, 3.31, 6.28], [5.89, 1.5, 9.04]], "Cr": [[4.36, 4.04, 5.38], [6.76, 9.51, 9.06], [3.38, 1.49, 4.35], [8.2, 7.51, 9.87], [8.79, 3.69, 2.79], [7.1, 7.27, 7.88], [10.04, 7.21, 5.08], [6.23, 8.1, 1.38], [7.37, 0.04, 5.29]], "Fe": [[1.54, 9.26, 4.27], [3.23, 7.95, 0.79], [8.84, 3.57, 7.62], [4.01, 2.25, 9.85], [2.53, 2.52, 6.97], [6.16, 3.28, 10.04], [6.95, 5.48, 1.25], [0.15, 1.87, 1.11], [4.24, 6.92, 2.71], [9.39, 5.76, 8.88], [0.6, 5.43, 6.76], [3.07, 1.94, 1.81], [8.73, 3.76, 0.14], [1.72, 6.21, 1.83], [7.66, 1.45, 2.96], [4.68, 7.87, 8.94], [3.45, 9.69, 2.47], [9.68, 9.86, 9.16], [9.77, 0.57, 3.37], [6.9, 4.9, 8.46], [8.68, 4.71, 5.25], [1.26, 9.69, 1.36], [5.69, 8.85, 6.65], [0.46, 5.3, 3.63], [1.04, 1.65, 5.04], [0.33, 1.54, 7.32], [1.87, 4.05, 5.12], [4.42, 6.77, 6.55], [6.71, 3.49, 6.32], [8.04, 6.25, 3.54], [5.49, 1.82, 2.18], [0.1, 7.84, 2.76], [5.09, 0.17, 0.59], [6.53, 5.75, 5.76], [4.82, 4.14, 1.58], [4.58, 5.16, 9.27], [7.95, 8.87, 3.38], [9.75, 7.78, 7.67], [4.84, 3.06, 7.84], [2.47, 6.44, 4.69], [7.72, 1.5, 0.36], [3.19, 4.71, 3.16], [7.96, 7.72, 5.72], [1.28, 2.95, 2.98], [2.55, 0.14, 6.47], [1.93, 7.7, 6.73], [6.35, 4.23, 3.65], [6.07, 1.15, 6.96], [0.54, 7.63, 0.17], [2.06, 6.2, 9.01], [5.59, 9.79, 3.44], [9.72, 9.67, 5.96], [2.36, 3.98, 0.63], [3.79, 8.56, 4.82], [2.99, 4.98, 7.18], [9.32, 5.87, 1.43], [8.55, 2.14, 5.29], [2.21, 8.89, 8.91], [1.76, 1.33, 9.29], [8.2, 1.12, 7.73], [5.84, 2.01, 4.63], [6.02, 7.53, 4.26], [0.91, 3.7, 8.65], [4.16, 0.33, 8.33], [8.77, 9.49, 1.26]]}}, "density": {"method": "The volume that VASP's r²SCAN gave after the learned potential's quench.", "known_error": "Against 31 measured amorphous metals it was 3% high on average, and its root-mean-square error in a change was 9%.", "g_per_cm3": 7.11}}